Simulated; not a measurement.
{"series": "Exchange of MeCp in M(MeCp)(CO)2 with NH3, in the gas", "what_changes": "the central atom, M", "about": "These values are gathered from the members' own records, and the series may have further members that aren't given here. A pair of members is compared in the methods that have both. The methods disagree on it if two put it in opposite orders, each by more than any stated margin, and it's otherwise too close to tell if one is within that margin. Signs are counted likewise. A percentage is null where the mean size is within the margin. Agreement between methods doesn't show that they're right.", "quantities": [{"quantity": "the reaction's enthalpy at 298 K, in kJ/mol", "methods_and_checks": ["Single points, in Gaussian bases, on PBE0-D3(BJ) structures, with shared vibrational and spin–orbit terms. CCSD(T) is in a triple-zeta basis, with MP2's correction to quadruple zeta. A member may never have been made. The check that follows covers only the members that are marked as within it. On 30 measured exchange enthalpies (nearly all the mean, per ligand, of replacing all of a centre's halides, methyls or hydrides with HF or water), ωB97M-V is off by a mean of 5 kJ/mol (11%), and passes the marks that were set beforehand."], "members": [{"member": "Co(MeCp)(CO)2", "note": "ωB97M-V's reaction energy is 75 kJ/mol below CCSD(T)'s 258 (both electronic), so the main value is unsure. The methods disagree on the spin of Co(NH2)(CO)2: the broken-symmetry singlet (a mixture of spins, with ⟨S²⟩ = 0.35 in ωB97M-V) is lower in r²SCAN-D4 and ωB97M(2). Every value is for the triplet. CCSD(T) is unsure for Co(MeCp)(CO)2, whose T1 diagnostic is 0.042. CCSD(T) is unsure for Co(NH2)(CO)2, whose T1 diagnostic is 0.043. Its own record has more doubts.", "ωB97M-V": 172.3, "PBE0-D3(BJ)": 176.3, "r²SCAN-D4": 212.6, "ωB97M(2)": 369.5, "CCSD(T)": 247.7}, {"member": "Rh(MeCp)(CO)2", "ωB97M-V": 187.8, "PBE0-D3(BJ)": 179.9, "r²SCAN-D4": 172.8, "ωB97M(2)": 207.2, "CCSD(T)": 190.9}, {"member": "Ir(MeCp)(CO)2", "ωB97M-V": 165.2, "PBE0-D3(BJ)": 153.6, "r²SCAN-D4": 139.1, "ωB97M(2)": 179.9, "CCSD(T)": 156.7}], "agreement": {"margin": 4.0, "all methods": {"on_each_member's_sign": {"agree": 3, "disagree": 0}, "on_each_pair's_order": {"agree": 2, "disagree": 1}}, "PBE0-D3(BJ) against ωB97M-V": {"on_each_member's_sign": {"agree": 3, "disagree": 0}, "on_each_pair's_order": {"agree": 2, "disagree": 0, "too_close_to_tell": 1}, "mean_difference": -5.17, "mean_absolute_difference_as_percent_of_the_mean_size": 4.5, "mean_absolute_difference_in_changes_between_members_as_percent_of_their_mean_size": 69.0}, "r²SCAN-D4 against ωB97M-V": {"on_each_member's_sign": {"agree": 3, "disagree": 0}, "on_each_pair's_order": {"agree": 2, "disagree": 1}, "mean_difference": -0.267, "mean_absolute_difference_as_percent_of_the_mean_size": 15.5, "mean_absolute_difference_in_changes_between_members_as_percent_of_their_mean_size": 293.8}, "ωB97M(2) against ωB97M-V": {"on_each_member's_sign": {"agree": 3, "disagree": 0}, "on_each_pair's_order": {"agree": 2, "disagree": 1}, "mean_difference": 77.1, "mean_absolute_difference_as_percent_of_the_mean_size": 44.0, "mean_absolute_difference_in_changes_between_members_as_percent_of_their_mean_size": 807.5}, "CCSD(T) against ωB97M-V": {"on_each_member's_sign": {"agree": 3, "disagree": 0}, "on_each_pair's_order": {"agree": 2, "disagree": 1}, "mean_difference": 23.3, "mean_absolute_difference_as_percent_of_the_mean_size": 16.6, "mean_absolute_difference_in_changes_between_members_as_percent_of_their_mean_size": 371.2}}}, {"quantity": "the saddle point's enthalpy over the separate reactants at 298 K, in kJ/mol", "methods_and_checks": ["Single points, in Gaussian bases, on PBE0-D3(BJ) structures, with shared vibrational and spin–orbit terms. CCSD(T) is in a triple-zeta basis, with MP2's correction to quadruple zeta. A member may never have been made. The check that follows covers only the members that are marked as within it. A check on 9 measured activation energies (of β-hydride elimination from alkyls of B, Al and Ga, and of the decay of SiH4, Si2H6 and GeH4) missed its marks, as only 5 gave a saddle in PBE0. With ωB97M-V added for such saddles, 9 of the same cases give one, and ωB97M-V is off by a mean of 10 kJ/mol (6.3%), and most on Si2H6, whose saddle lies under its products. Its changes between like molecules are 83% off, and too few are clear for a verdict. Any complex of the two reactants isn't calculated here. Where a Lewis acid meets a base such as NH3 or H2O, the barrier from their complex can be higher by 100 kJ/mol or more."], "members": [{"member": "Co(MeCp)(CO)2", "note": "The saddle is a singlet, and leads to products of that spin or to their complex. Reaching the triplet product needs a change of spin, and a saddle in that spin may lie lower. ωB97M-V's reaction energy is 75 kJ/mol below CCSD(T)'s 258 (both electronic), so the main value is unsure. CCSD(T) is unsure for Co(MeCp)(CO)2, whose T1 diagnostic is 0.042. CCSD(T) is unsure for the saddle, whose T1 diagnostic is 0.043. Its own record has more doubts.", "ωB97M-V": 190.6, "PBE0-D3(BJ)": 172.6, "r²SCAN-D4": 167.7, "ωB97M(2)": 218.6, "CCSD(T)": 196.7}, {"member": "Rh(MeCp)(CO)2", "note": "In enthalpy the saddle lies below the separate products, so parting those takes more than this barrier.", "ωB97M-V": 130.2, "PBE0-D3(BJ)": 114.0, "r²SCAN-D4": 102.7, "ωB97M(2)": 138.4, "CCSD(T)": 130.8}, {"member": "Ir(MeCp)(CO)2", "note": "In enthalpy the saddle lies below the separate products, so parting those takes more than this barrier.", "ωB97M-V": 126.3, "PBE0-D3(BJ)": 104.4, "r²SCAN-D4": 88.6, "ωB97M(2)": 126.9, "CCSD(T)": 117.1}], "agreement": {"margin": 4.0, "all methods": {"on_each_member's_sign": {"agree": 3, "disagree": 0}, "on_each_pair's_order": {"agree": 2, "disagree": 0, "too_close_to_tell": 1}}, "PBE0-D3(BJ) against ωB97M-V": {"on_each_member's_sign": {"agree": 3, "disagree": 0}, "on_each_pair's_order": {"agree": 2, "disagree": 0, "too_close_to_tell": 1}, "mean_difference": -18.7, "mean_absolute_difference_as_percent_of_the_mean_size": 12.5, "mean_absolute_difference_in_changes_between_members_as_percent_of_their_mean_size": 8.9}, "r²SCAN-D4 against ωB97M-V": {"on_each_member's_sign": {"agree": 3, "disagree": 0}, "on_each_pair's_order": {"agree": 2, "disagree": 0, "too_close_to_tell": 1}, "mean_difference": -29.4, "mean_absolute_difference_as_percent_of_the_mean_size": 19.7, "mean_absolute_difference_in_changes_between_members_as_percent_of_their_mean_size": 23.0}, "ωB97M(2) against ωB97M-V": {"on_each_member's_sign": {"agree": 3, "disagree": 0}, "on_each_pair's_order": {"agree": 2, "disagree": 0, "too_close_to_tell": 1}, "mean_difference": 12.3, "mean_absolute_difference_as_percent_of_the_mean_size": 8.2, "mean_absolute_difference_in_changes_between_members_as_percent_of_their_mean_size": 42.6}, "CCSD(T) against ωB97M-V": {"on_each_member's_sign": {"agree": 3, "disagree": 0}, "on_each_pair's_order": {"agree": 2, "disagree": 0, "too_close_to_tell": 1}, "mean_difference": -0.833, "mean_absolute_difference_as_percent_of_the_mean_size": 3.6, "mean_absolute_difference_in_changes_between_members_as_percent_of_their_mean_size": 23.8}}}]}